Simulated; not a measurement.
{"formula": "Ca5Au5Zn2", "space_group": "C2/m", "property": "optical response and colour of a metal", "method": {"name": "r²SCAN", "program": "dft", "known_error": "In our tests on 21 metals, its reflectance near 633 nm missed the measured one by 4 percentage points in the median, but by 19 to 28 in copper, TiN and AuAl₂, and in an earlier test by 38 in VN."}, "notes": ["The spectrum is that of independent particles, without local fields or spin–orbit coupling. The free electrons' damping isn't calculated, but taken as 0.1 eV. The transitions between bands are smeared by 0.1 eV, and their lifetimes, which would smooth peaks and dips, are left out.", "A reflectance is a flat surface's at normal incidence, and the colour is that of its mirror reflection in daylight. They and ε are means over polarisations. The film is free-standing and has that mean ε, and the sunlight is AM1.5G. The sphere is far smaller than the wavelength, and a value for a range is a mean over photon energy.", "r²SCAN puts the filled d bands of Au too high, so any transitions from them begin too low, in a true metal by some tenths of an eV.", "The lowest plasmon is taken as the first energy at which ε₁ rises through zero with an ε₂ under 2, or under 5 if that zero is sharp. The strongest peak of energy loss can lie far higher. Over 8 eV ε₁ often grazes zero, so the plasmon can be many eV wide, and another zero could have counted. Its energy hasn't been tested against measurement."], "structure": {"cell": {"a": 15.507, "b": 4.255, "c": 11.273, "beta": 130.23}, "sites": [["Ca", "2a", 0, 0, 0], ["Ca", "4i", 0.0992, 0, 0.4146], ["Ca", "4i", 0.2003, 0, 0.8262], ["Au", "2d", 0, 0.5, 0.5], ["Au", "4i", 0.2619, 0, 0.334], ["Au", "4i", 0.4382, 0, 0.1517], ["Zn", "4i", 0.355, 0, 0.7379]], "relaxed_in": "r²SCAN", "starting_structure": "a calculated one from the Alexandria database"}, "values": {"unscreened_plasma_energy_of_free_electrons_eV": 3.94, "least_unscreened_plasma_energy_over_polarisations_eV": 3.53, "polarisation_of_plasmon_and_onset": "in the direction in which the crystal conducts best", "lowest_plasmon_eV": 10.32, "interband_onset_eV": null, "reflectance_percent": {"450 nm": 55, "550 nm": 58, "633 nm": 64, "650 nm": 66}, "permittivity_at_633_nm": {"ε1": -8.0, "ε2": 8.4}, "interband_ε2": {"0.5 eV": 80, "0.75 eV": 52, "1 eV": 35, "1.25 eV": 25, "1.5 eV": 15, "2 eV": 8.3, "3 eV": 5.6, "5 eV": 4.7}, "plasmonic_quality_−ε1/ε2_at_633_nm": 0.95, "colour_CIELAB": {"L*": 81, "a*": 2, "b*": 4, "C*": 5}, "sunlight_absorbed_by_an_opaque_piece_percent": 32, "daylight_through_a_10_nm_film_percent": 42, "width_of_hyperbolic_range_eV": 0.0, "absorption_of_a_small_sphere_in_water_um2_per_um3": {"400 to 700 nm": 32, "700 to 1350 nm": 5.1}, "mean_interband_ε2_from_800_to_2500_nm": 38}, "ground_state": {"method": "r²SCAN", "program": "dft", "energy_above_hull_meV_per_atom": 70, "magnetic_order": "none"}, "notes_on_the_results": {"notes": ["The free electrons' plasma energy is 3.94 eV (4.2 at 8° from a, 4.1 along b and 3.5 nearly perpendicular to the ab plane). The plasmon is given for light polarised in the direction in which the crystal conducts best. That polarisation's ε₁ first rises through zero at 4.24 eV, but with an ε₂ of 2.4 that is too damped to count as a plasmon. With such a loss a zero counts only if its width is under a fifth of its energy, and this one's width is 1.17 eV. The lowest zero that is sharp, or has little loss, is the plasmon at 10.32 eV.", "Up to 8 eV, the mean ε₂ of the transitions between bands has a local peak of 4.9 at 5.3 eV. For light polarised in the direction in which the crystal conducts best, the ε₂ of the transitions between bands is already over 1 at 0.3 eV, the lowest energy that is looked at, so no onset is given. A clear window, in which it stays under 1 just above the plasmon, is looked for only where the plasmon lies under 5 eV.", "At 633 nm, by axis, ε is −13 + 7.6i nearly perpendicular to the bc plane, −6.5 + 10i along b and −4.8 + 7.4i at 8° from c. Depending on the polarisation, the reflectance runs from 55 to 77%, a contrast of 22 points.", "Between 0.5 and 5 eV, a small sphere of it in water absorbs with its most prominent peak at 3.56 eV, where its cross-section for each volume is 101 μm² per μm³ and ε is −3.5 + 3.1i for the polarisation that absorbs most. The sphere's plasmon needs ε₁ near −3.5 and a small ε₂.", "From 5.21 eV to 6.20 eV, ε₁ is negative for one polarisation and positive for another, and that is the widest of several such stretches. But to count as hyperbolic it has to be larger in size than ε₂ in both, and no such range is 0.05 eV wide. Within that stretch it comes nearest at 5.88 eV, where ε is −1.3 + 3.8i at 28° from a and 0.68 + 4.0i at 12° from c."]}, "run_times": {"this_property": ["r²SCAN single point with independent-particle optics (12 atoms, 240 k-points, 192 bands, k·p interpolation between the k-points): 75 s on 16 vCPUs (AMD EPYC)."]}}